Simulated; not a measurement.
{"formula": "Mg3Ni7B2", "space_group": "R-3m", "property": "optical response and colour of a metal", "method": {"name": "r²SCAN", "program": "dft", "known_error": "In our tests on 21 metals, its reflectance near 633 nm missed the measured one by 4 percentage points in the median, but by 19 to 28 in copper, TiN and AuAl₂, and in an earlier test by 38 in VN."}, "notes": ["The spectrum is that of independent particles, without local fields or spin–orbit coupling. The free electrons' damping isn't calculated, but taken as 0.1 eV. The transitions between bands are smeared by 0.1 eV, and their lifetimes, which would smooth peaks and dips, are left out.", "A reflectance is a flat surface's at normal incidence, and the colour is that of its mirror reflection in daylight. They and ε are means over polarisations. The film is free-standing and has that mean ε, and the sunlight is AM1.5G. The sphere is far smaller than the wavelength, and a value for a range is a mean over photon energy.", "The lowest plasmon is taken as the first energy at which ε₁ rises through zero with an ε₂ under 2, or under 5 if that zero is sharp. The strongest peak of energy loss can lie far higher. Over 8 eV ε₁ often grazes zero, so the plasmon can be many eV wide, and another zero could have counted. Its energy hasn't been tested against measurement."], "structure": {"cell": {"a": 4.881, "c": 20.262}, "sites": [["Mg", "3a", 0, 0, 0], ["Mg", "6c", 0, 0, 0.1438], ["Ni", "3b", 0, 0, 0.5], ["Ni", "18h", 0.1659, 0.8341, 0.4017], ["B", "6c", 0, 0, 0.3332]], "relaxed_in": "r²SCAN", "starting_structure": "a calculated one, made by putting other elements into a structure from the Materials Project or the Crystallography Open Database and relaxing it with the learned potential PET-OMat"}, "values": {"unscreened_plasma_energy_of_free_electrons_eV": 3.22, "least_unscreened_plasma_energy_over_polarisations_eV": 2.99, "polarisation_of_plasmon_and_onset": "along c", "lowest_plasmon_eV": 15.43, "interband_onset_eV": null, "reflectance_percent": {"450 nm": 49, "550 nm": 62, "633 nm": 64, "650 nm": 64}, "permittivity_at_633_nm": {"ε1": -9.6, "ε2": 17}, "interband_ε2": {"0.5 eV": 81, "0.75 eV": 73, "1 eV": 60, "1.25 eV": 34, "1.5 eV": 29, "2 eV": 16, "3 eV": 9.7, "5 eV": 6.1}, "plasmonic_quality_−ε1/ε2_at_633_nm": 0.57, "colour_CIELAB": {"L*": 82, "a*": -1, "b*": 10, "C*": 10}, "sunlight_absorbed_by_an_opaque_piece_percent": 36, "daylight_through_a_10_nm_film_percent": 30, "width_of_hyperbolic_range_eV": 0.0, "absorption_of_a_small_sphere_in_water_um2_per_um3": {"400 to 700 nm": 21, "700 to 1350 nm": 4.3}, "mean_interband_ε2_from_800_to_2500_nm": 53}, "ground_state": {"method": "r²SCAN", "program": "dft", "energy_above_hull_meV_per_atom": 0, "magnetic_order": "none"}, "notes_on_the_results": {"notes": ["The free electrons' plasma energy is 3.22 eV (3.0 across c and 3.6 along c). The plasmon is given for light polarised along c, where the crystal conducts best. That polarisation's ε₁ first rises through zero at 4.52 eV, but with an ε₂ of 6.4 that is too damped to count as a plasmon. The lowest zero that is sharp, or has little loss, is the plasmon at 15.43 eV.", "For light polarised along c, the ε₂ of the transitions between bands is already over 1 at 0.3 eV, the lowest energy that is looked at, so no onset is given. A clear window, in which it stays under 1 just above the plasmon, is looked for only where the plasmon lies under 5 eV.", "At 633 nm, by axis, ε is −5.4 + 17i across c and −18 + 18i along c. Depending on the polarisation, it reflects 58% across c and 75% along c, a contrast of 17 points.", "The absorption of a small sphere of it in water has no strong, clear peak between 0.5 and 5 eV, but rises to 70 μm² per μm³ by 5 eV. The sphere's plasmon needs ε₁ near −3.5 and a small ε₂.", "From 0.56 eV to 0.90 eV, ε₁ is negative for one polarisation and positive for another. But to count as hyperbolic it has to be larger in size than ε₂ in both, and no such range is 0.05 eV wide. Within that stretch it comes nearest at 0.72 eV, where ε is 18 + 63i across c and −29 + 100i along c."]}, "run_times": {"this_property": ["r²SCAN single point with independent-particle optics (12 atoms, 500 k-points, 163 bands, k·p interpolation between the k-points): 2.2 min on 4 vCPUs (AMD EPYC)."]}}